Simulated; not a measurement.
{"material": "Fm-3m DyH₂(110) on R-3c Ti₂O₃(01-12)", "family": "joints between two conductors", "design": {"substrate": "Ti2O3", "film": "DyH2", "fit": 1}, "method": "One abrupt interface between two stoichiometric slabs in vacuum, at 0 K, with the film strained to the substrate. Indices are on the axes of each space group's standard setting. Each crystal was relaxed beforehand in r²SCAN+rVV10 in VASP. The learned potential PET-MAD ranked its faces and endings, and with D3 chose the arrangement, and but for magnetic metals and some other magnets set the film's thinning and inner displacements and each slab's far face, which DFT holds as they are. r²SCAN+rVV10 in our DFT code (PAW, 480 eV, dipole correction) relaxed up to 6 Å on each side of the interface, and the same atoms of each slab alone, for up to three pairs of endings. The values are those of the pair with the highest work of separation less the cost of its two cuts, which is the potential's less what the bare slabs gain in DFT.", "check_against_measurements": {"summary": "The works were compared with published values for 30 pairs. The 6 pairs of solid elements, whose values rest on estimated surface energies, were 0.27 J/m² off (root mean square), but the 24 of a metal on a carbide, nitride or boride, mostly measured as liquid drops and then raised by 28% (the median by which the solid metals' calculated surface energies exceed their liquids' measured surface tensions), were 1.3 J/m² too high on average, and their differences hardly beat predicting none (1.15 against 1.26 J/m²). The work functions of 41 faces, nearly all of elements, were 0.31 eV off, and 0.11 eV too low on average. Works between other compounds, and the distance, are unchecked. About a fifth of the library was added after this comparison: most of its magnets, ordered alloys and semimetals, every crystal of over 24 atoms, and those with Pr, Nd or a noble gas.", "properties": {"work of separation": {"bar": "missed, with an error in a change of 1.18 J/m², against a bar of 0.45 and 1.44 for predicting no change", "least_change_taken_as_resolved": "1.45 J/m²"}, "contact potential": {"bar": "missed, with an error in a change of 0.41 eV, against a bar of 0.30 and 0.82 for predicting no change", "least_change_taken_as_resolved": "0.45 eV"}}}, "known_limit": "Where our DFT code holds a lanthanide's 4f shell in the core, it uses pslibrary's PAW files with an added f projector. That projector was set by agreement with VASP, so a repeat in VASP isn't wholly independent.", "warnings": ["The 4f electrons of Dy are held in the core, as for a trivalent atom, by pslibrary's PAW files with an added f projector that was set by agreement with VASP.", "Nothing tests how far the two crystals would react in time, or whether this interface could be grown. Other faces, endings or oxygen contents can give very different values."], "substrate": {"formula": "Ti2O3", "space_group": "R-3c", "lattice_lengths_A": [5.09, 5.09, 13.769], "face": "(01-12)", "cells_in_the_ending": 1, "outer_planes_before_relaxing": "O₂, Ti₂ at 0.5 Å, O₂ at 1.2 Å, Ti₂ at 1.9 Å", "on_the_relaxed_bare_face": "each element's outermost atom lies at a depth of 0.0 Å for O and 0.5 Å for Ti", "bare_work_function_eV": 2.92}, "film": {"formula": "DyH2", "space_group": "Fm-3m", "lattice_lengths_A": [5.168, 5.168, 5.168], "face": "(110)", "cells_in_the_ending": 1, "outer_planes_before_relaxing": "DyH₂, DyH₂ at 1.8 Å", "on_the_relaxed_bare_face": "each element's outermost atom lies at a depth of 0.0 Å for H and 0.3 Å for Dy", "note": "The lattice lengths are the unstrained crystal's, and the bare levels the strained film's.", "bare_work_function_eV": 1.78}, "fit": "3 cells of DyH₂(110) on 2 of Ti₂O₃(01-12), with [001] along [2-1-10], in 55.5 Å² and 143 atoms; the film is strained by −0.6% and −1.5% in the plane and +0.6% along its normal", "values": {"work_of_separation_J_per_m2": 1.66, "shortest_distance_across_A": 2.0, "contact_potential_eV": -1.14}, "standard_errors": {}, "definitions": {"work_of_separation_J_per_m2": "The energy to part the interface into two relaxed slabs, with the film still strained.", "shortest_distance_across_A": "The shortest distance between an atom of the substrate and one of the film.", "contact_potential_eV": "The film's work function less the substrate's, on the bare faces that join."}, "search": ["the learned potential PET-MAD, with D3's dispersion, relaxed 32 placings, and has a work of separation of 1.82 J/m² for this one", "Ti₂O₃ ends, before relaxing and in one cell of its face, in O₂, Ti₂ at 0.5 Å, O₂ at 1.2 Å, Ti₂ at 1.9 Å", "DyH₂ ends, before relaxing and in one cell of its face, in DyH₂, DyH₂ at 1.8 Å", "the potential has no spin, and was given Y in place of Dy"], "other_endings": [], "bonding": "shortest distance across 2.00 Å (H–Ti, the film's atom first); contacts within 1.17 times their covalent radii and 0.7 Å of both atoms' shortest: H–Ti 5.4 per nm² at 2.00–2.13 Å, Dy–O 7.2 per nm² at 2.20–2.41 Å, Dy–Ti 1.8 per nm² at 2.95 Å", "structure": {"cell_A": [[5.09, 0.0, 0.0], [0.0, 10.899, 0.0], [0.0, 0.0, 40.32]], "symbols": "O O Ti Ti O O Ti Ti O O O O Ti Ti O O Ti Ti O O O O Ti Ti O O Ti Ti O O O O Ti Ti O O Ti Ti O O O O Ti Ti O O Ti Ti O O O O Ti Ti O O Ti Ti O O O O Ti Ti O O Ti Ti O O O O Ti Ti O O Ti Ti O O Dy H H Dy H H Dy H H Dy H H Dy H H Dy H H Dy H H Dy H H Dy H H Dy H H Dy H H Dy H H Dy H H Dy H H Dy H H Dy H H Dy H H Dy H H Dy H H Dy H H Dy H H", "substrate_atoms": 80, "positions_from_the_learned_potential_A": [[3.38, 0.83, 6.79], [4.26, 3.56, 6.78], [4.89, 5.26, 7.35], [2.74, 2.54, 7.35], [1.57, 4.1, 7.84], [0.98, 1.38, 7.83], [2.56, 0.23, 8.57], [5.07, 2.96, 8.56], [4.29, 4.77, 9.15], [3.34, 2.05, 9.15], [0.8, 2.86, 10.47], [1.75, 0.14, 10.47], [2.52, 1.97, 10.97], [0.03, 4.69, 10.97], [4.15, 0.87, 11.65], [3.49, 3.59, 11.65], [0.0, 2.5, 12.35], [2.54, 5.22, 12.35], [1.74, 1.62, 12.81], [0.8, 4.34, 12.81], [3.35, 5.22, 14.19], [4.29, 2.5, 14.19], [5.09, 4.34, 14.66], [2.54, 1.62, 14.66], [1.58, 3.22, 15.36], [0.96, 0.51, 15.37], [2.55, 4.86, 16.01], [5.06, 2.13, 16.08], [4.27, 3.96, 16.52], [3.34, 1.25, 16.57], [0.81, 2.02, 17.93], [1.65, 4.82, 17.8], [2.53, 1.12, 18.47], [5.08, 3.81, 18.38], [4.13, 0.06, 19.27], [3.47, 2.78, 19.24], [0.06, 1.71, 19.81], [2.44, 4.43, 19.51], [1.68, 0.62, 20.25], [0.86, 3.5, 20.24], [3.38, 6.28, 6.79], [4.26, 9.01, 6.78], [4.89, 10.71, 7.35], [2.74, 7.99, 7.35], [1.57, 9.55, 7.84], [0.98, 6.83, 7.83], [2.56, 5.68, 8.57], [5.07, 8.41, 8.56], [4.29, 10.22, 9.15], [3.34, 7.5, 9.15], [0.8, 8.31, 10.47], [1.75, 5.59, 10.47], [2.52, 7.42, 10.97], [0.03, 10.14, 10.97], [4.15, 6.32, 11.65], [3.49, 9.04, 11.65], [0.0, 7.95, 12.35], [2.54, 10.67, 12.35], [1.74, 7.07, 12.81], [0.8, 9.79, 12.81], [3.35, 10.67, 14.19], [4.29, 7.95, 14.19], [5.09, 9.79, 14.66], [2.54, 7.07, 14.66], [1.62, 8.71, 15.33], [0.95, 5.97, 15.32], [2.58, 10.32, 16.06], [5.09, 7.61, 15.99], [4.3, 9.43, 16.55], [3.37, 6.69, 16.49], [0.87, 7.6, 17.78], [1.75, 10.24, 17.9], [2.55, 6.62, 18.32], [0.02, 9.38, 18.44], [4.1, 5.47, 19.1], [3.52, 8.21, 19.13], [0.05, 7.04, 19.43], [2.47, 9.75, 19.72], [1.7, 6.21, 20.15], [0.8, 8.75, 20.22], [1.25, 0.13, 33.23], [2.48, 1.95, 33.54], [0.02, 1.95, 33.54], [3.79, 1.95, 31.59], [5.06, 0.14, 31.55], [2.52, 0.14, 31.55], [1.25, 0.14, 29.69], [2.54, 1.96, 29.71], [5.04, 1.96, 29.7], [3.79, 1.96, 27.85], [5.07, 0.14, 27.85], [2.51, 0.14, 27.85], [1.25, 0.14, 26.02], [2.52, 1.96, 26.01], [5.04, 1.96, 26.01], [3.75, 1.94, 24.15], [5.05, 0.16, 24.17], [2.53, 0.09, 24.16], [1.27, 0.14, 22.37], [2.4, 2.0, 22.48], [4.91, 1.78, 21.88], [1.25, 3.77, 33.23], [2.48, 5.58, 33.54], [0.02, 5.59, 33.54], [3.79, 5.58, 31.59], [5.06, 3.77, 31.55], [2.52, 3.77, 31.55], [1.25, 3.77, 29.69], [2.54, 5.59, 29.71], [5.04, 5.59, 29.7], [3.79, 5.59, 27.85], [5.07, 3.77, 27.85], [2.51, 3.77, 27.85], [1.24, 3.77, 26.03], [2.53, 5.59, 25.99], [5.06, 5.6, 26.0], [3.79, 5.61, 24.12], [5.0, 3.76, 24.2], [2.49, 3.78, 24.19], [1.13, 3.75, 22.43], [2.46, 5.47, 22.42], [5.05, 5.69, 22.27], [1.25, 7.4, 33.23], [2.48, 9.22, 33.54], [0.02, 9.22, 33.54], [3.79, 9.22, 31.59], [5.06, 7.4, 31.55], [2.52, 7.4, 31.55], [1.25, 7.41, 29.69], [2.54, 9.22, 29.71], [5.04, 9.22, 29.7], [3.79, 9.22, 27.85], [5.07, 7.41, 27.85], [2.51, 7.41, 27.85], [1.26, 7.4, 25.99], [2.54, 9.22, 25.99], [5.06, 9.22, 25.98], [3.84, 9.2, 24.13], [0.04, 7.39, 24.09], [2.52, 7.44, 24.07], [1.37, 7.41, 22.15], [2.73, 9.38, 21.82], [0.24, 9.18, 22.65]], "relaxed_positions_A": [[3.38, 0.83, 6.79], [4.26, 3.56, 6.78], [4.89, 5.26, 7.35], [2.74, 2.54, 7.35], [1.57, 4.1, 7.84], [0.98, 1.38, 7.83], [2.56, 0.23, 8.57], [5.07, 2.96, 8.56], [4.29, 4.77, 9.15], [3.34, 2.05, 9.15], [0.8, 2.86, 10.47], [1.75, 0.14, 10.47], [2.52, 1.97, 10.97], [0.03, 4.69, 10.97], [4.15, 0.87, 11.65], [3.49, 3.59, 11.65], [0.0, 2.5, 12.35], [2.54, 5.22, 12.35], [1.74, 1.62, 12.81], [0.8, 4.34, 12.81], [3.35, 5.22, 14.19], [4.29, 2.5, 14.19], [5.09, 4.34, 14.66], [2.54, 1.62, 14.66], [1.59, 3.24, 15.36], [0.94, 0.52, 15.36], [2.55, 4.86, 16.05], [5.07, 2.14, 16.05], [4.29, 3.97, 16.53], [3.34, 1.26, 16.55], [0.8, 2.12, 17.92], [1.73, 4.87, 17.89], [2.53, 1.24, 18.44], [5.11, 3.93, 18.38], [4.15, 0.16, 19.15], [3.48, 2.89, 19.15], [0.03, 1.82, 19.8], [2.53, 4.62, 19.77], [1.67, 0.75, 20.21], [0.88, 3.59, 20.2], [3.38, 6.28, 6.79], [4.26, 9.01, 6.78], [4.89, 10.71, 7.35], [2.74, 7.99, 7.35], [1.57, 9.55, 7.84], [0.98, 6.83, 7.83], [2.56, 5.68, 8.57], [5.07, 8.41, 8.56], [4.29, 10.22, 9.15], [3.34, 7.5, 9.15], [0.8, 8.31, 10.47], [1.75, 5.59, 10.47], [2.52, 7.42, 10.97], [0.03, 10.14, 10.97], [4.15, 6.32, 11.65], [3.49, 9.04, 11.65], [0.0, 7.95, 12.35], [2.54, 10.67, 12.35], [1.74, 7.07, 12.81], [0.8, 9.79, 12.81], [3.35, 10.67, 14.19], [4.29, 7.95, 14.19], [5.09, 9.79, 14.66], [2.54, 7.07, 14.66], [1.61, 8.71, 15.33], [0.95, 5.97, 15.35], [2.56, 10.33, 16.05], [5.09, 7.6, 16.01], [4.3, 9.45, 16.53], [3.36, 6.7, 16.5], [0.83, 7.64, 17.8], [1.77, 10.33, 17.89], [2.51, 6.7, 18.33], [0.03, 9.46, 18.39], [4.14, 5.58, 19.03], [3.49, 8.31, 19.04], [-0.01, 7.2, 19.54], [2.52, 9.89, 19.75], [1.67, 6.35, 20.17], [0.86, 8.91, 20.16], [1.35, 0.13, 33.1], [2.58, 1.95, 33.4], [0.11, 1.95, 33.41], [3.89, 1.95, 31.46], [5.16, 0.14, 31.42], [2.62, 0.14, 31.41], [1.34, 0.14, 29.55], [2.64, 1.96, 29.57], [5.13, 1.96, 29.57], [3.89, 1.96, 27.72], [5.16, 0.14, 27.72], [2.61, 0.14, 27.72], [1.33, 0.14, 25.9], [2.62, 1.96, 25.92], [5.15, 1.96, 25.92], [3.84, 1.94, 24.12], [5.1, 0.15, 24.09], [2.62, 0.11, 24.06], [1.33, 0.22, 22.34], [2.57, 2.0, 22.39], [4.99, 1.86, 21.93], [1.35, 3.77, 33.1], [2.58, 5.58, 33.4], [0.11, 5.59, 33.41], [3.89, 5.59, 31.46], [5.16, 3.77, 31.42], [2.62, 3.77, 31.41], [1.34, 3.77, 29.55], [2.64, 5.59, 29.57], [5.13, 5.59, 29.57], [3.89, 5.59, 27.72], [5.16, 3.78, 27.72], [2.61, 3.78, 27.72], [1.34, 3.78, 25.91], [2.64, 5.59, 25.85], [5.13, 5.6, 25.84], [3.95, 5.63, 23.99], [5.07, 3.77, 24.11], [2.62, 3.82, 24.07], [1.22, 3.68, 22.37], [3.02, 4.69, 21.71], [5.41, 5.67, 22.38], [1.35, 7.4, 33.1], [2.58, 9.22, 33.4], [0.11, 9.22, 33.41], [3.89, 9.22, 31.46], [5.16, 7.4, 31.42], [2.62, 7.4, 31.41], [1.34, 7.41, 29.55], [2.64, 9.23, 29.57], [5.13, 9.23, 29.57], [3.89, 9.22, 27.72], [5.16, 7.41, 27.72], [2.61, 7.41, 27.72], [1.36, 7.4, 25.86], [2.62, 9.22, 25.89], [5.14, 9.21, 25.88], [3.92, 9.21, 24.04], [0.14, 7.43, 23.97], [2.62, 7.4, 23.94], [1.4, 7.58, 22.1], [2.79, 9.49, 21.83], [0.23, 9.29, 22.49]], "largest_force_eV_per_A": 0.049}, "run_times": ["structure search with the learned potential PET-MAD and D3 (143 atoms): 204 s on 16 vCPUs (Intel Xeon).", "r²SCAN+rVV10 relaxation of a slab in our DFT code, 4 runs (63 to 143 atoms): 93 to 906 s each on 16 vCPUs (AMD EPYC, Intel Xeon).", "r²SCAN+rVV10 single point of a slab in our DFT code, 3 runs (63 to 143 atoms): 53 to 333 s each on 16 vCPUs (AMD EPYC)."]}